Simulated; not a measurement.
{"formula": "Sr2Zn3In", "space_group": "Cm", "property": "electric field gradients and quadrupole couplings", "method": {"name": "r²SCAN", "program": "dft", "known_error": "In our tests on 74 crystals, 83 quadrupole couplings of various elements lay typically 10% from the measured ones, and within 25% four times in five, though small ones can be far off."}, "notes": ["The gradients are for atoms at rest. Vzz is the tensor's principal value of largest size. A coupling is the size of eQVzz/h, for the isotope's tabulated quadrupole moment Q (Stone, IAEA, INDC(NDS)-0833, 2021). A site's number counts its element's sites in the structure's order.", "Spin–orbit coupling is left out, which can move the gradients at and beside In. In our tests it moved some heavy elements' by next to nothing, and Bi's in Bi₂Se₃ by over half."], "values": {"sites": {"Sr1": {"Vzz_1e21_V_per_m2": 2.74, "asymmetry": 0.08, "isotope": "87Sr", "quadrupole_coupling_size_MHz": 20.2, "highest_NQR_line_MHz": 3.37}, "Sr2": {"Vzz_1e21_V_per_m2": 2.35, "asymmetry": 0.71, "isotope": "87Sr", "quadrupole_coupling_size_MHz": 17.3, "highest_NQR_line_MHz": 2.77}, "Zn1": {"Vzz_1e21_V_per_m2": 5.33, "asymmetry": 0.03, "isotope": "67Zn", "quadrupole_coupling_size_MHz": 15.7, "highest_NQR_line_MHz": 4.72}, "Zn2": {"Vzz_1e21_V_per_m2": 6.69, "asymmetry": 0.19, "isotope": "67Zn", "quadrupole_coupling_size_MHz": 19.7, "highest_NQR_line_MHz": 5.88}, "Zn3": {"Vzz_1e21_V_per_m2": 1.89, "asymmetry": 0.36, "isotope": "67Zn", "quadrupole_coupling_size_MHz": 5.58, "highest_NQR_line_MHz": 1.64}, "In": {"Vzz_1e21_V_per_m2": 5.0, "asymmetry": 0.28, "Vzz_axis": "at 83° to its shortest bond (to Zn)", "isotope": "115In", "quadrupole_coupling_size_MHz": 93.4, "highest_NQR_line_MHz": 15.5}}}, "structure": {"cell": {"a": 11.183, "b": 4.752, "c": 7.905, "beta": 133.81}, "sites": [["Sr", "2a", 0, 0, 0], ["Sr", "2a", 0.0867, 0, 0.5908], ["Zn", "2a", 0.3707, 0, 0.1767], ["Zn", "2a", 0.3897, 0, 0.5987], ["Zn", "2a", 0.7097, 0, 0.0221], ["In", "2a", 0.7084, 0, 0.4021]], "relaxed_in": "r²SCAN", "starting_structure": "a calculated one from the Alexandria database"}, "ground_state": {"method": "r²SCAN", "program": "dft", "energy_above_hull_meV_per_atom": 16, "magnetic_order": "none"}, "notes_on_the_results": {"notes": ["By Löwdin's projections, In's p orbital along the axis of Vzz holds 1.02 electrons, and the two across it 1.02 each on average. These counts move charge from anions to cations, so they compare only between sites with like neighbours, and to about 0.03 electron. In our tests an imbalance of under 0.2 electron followed the gradient poorly.", "At Sr1, Sr2, Zn1, Zn2 and Zn3, a coarser mesh of k-points may change the gradient by up to a quarter, or by 0.04 × 10²¹ V/m² where it is small."]}, "run_times": {"this_property": ["r²SCAN single point with electric field gradients, 2 runs (6 atoms): 25 s (1,296 k-points) and 51 s (2,688 k-points) on 16 vCPUs (AMD EPYC).", "r²SCAN single point (6 atoms, 576 k-points): 45 s on 4 vCPUs (AMD EPYC).", "Together these used 23 vCPU-minutes."]}}